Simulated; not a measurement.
{"series": "Ga in the voids of amorphous conductors", "what_changes": "the host", "about": "These values are gathered from the members' own records, and the series may have further members that aren't given here. A pair of members is compared in the methods that have both. The methods disagree on it if two put it in opposite orders, each by more than any stated margin, and it's otherwise too close to tell if one is within that margin. Signs are counted likewise. A percentage is null where the mean size is within the margin. Agreement between methods doesn't show that they're right.", "quantities": [{"quantity": "the mean solution energy of an extra atom that was put into a void, against its element, in eV", "methods_and_checks": [{"for": ["amorphous Al₆₀Ti₄₀", "amorphous Co₅₀Ta₅₀", "amorphous Co₅₀Ti₅₀", "amorphous Co₅₀Zr₅₀", "amorphous Co₅₅W₄₅", "amorphous Cu₅₀Ta₅₀", "amorphous Cu₅₀Zr₅₀", "amorphous Ir₄₅Ta₅₅", "amorphous Ni₅₀Ta₅₀", "amorphous Ni₅₀Zr₅₀", "amorphous Ni₅₅W₄₅", "amorphous Ni₆₀Nb₄₀", "amorphous Ru₅₀Ti₅₀", "amorphous Ru₅₀Zr₅₀", "amorphous Ru₇₀Ta₃₀", "amorphous Ti₆₀Ni₄₀"], "about": "Plane-wave PAW DFT, on paths that a learned potential proposed, in cells of 100 to 120 atoms that learned potentials quenched. The other methods are single points on them, and PBEsol's and RPBE's are scaled to their own volumes. This missed its check. In 16 scored cases in glasses of metals alone, the main method's mean barrier was on average 48% from the measured activation energy of diffusion (Hahn et al., 1987; Dörner and Mehrer, 1991; Sharma et al., 1994; Faupel et al., 2003; Rigoni et al., 2024), and too low in all, where our mark was 20%. So these single hops' barriers and rates shouldn't be taken for those of long-range diffusion. Changes between guests in one glass were off by a mean of 0.18 eV, or 65% of their measured size, and 8 of the 8 over 0.3 eV had the right sign. Ag's mean barrier in CuZr was 32% over a doubtful measurement that we had set aside beforehand. No solution energy was checked. Sites differ, so in nitrides and carbides a case's mean solution energy has a standard error of about 0.24 eV (34% of its typical size), and its mean barrier one of 0.23 eV (18%). In other hosts those are 0.16 eV (26%) and 0.18 eV (16%)."}, {"for": ["amorphous Co₂₀Fe₆₀B₂₀", "amorphous Co₆₉W₁₄P₁₇", "amorphous Ni₈₀P₂₀", "amorphous Pd₈₀Si₂₀", "amorphous Ru₇₂B₂₈", "amorphous Ru₈₀P₂₀"], "about": "Plane-wave PAW DFT, on paths that a learned potential proposed, in cells of 100 to 120 atoms that learned potentials quenched. The other methods are single points on them, and PBEsol's and RPBE's are scaled to their own volumes. This missed its check. In 16 scored cases in Pd–Cu–Si and Fe–Ni–B glasses, the main method's mean barrier was on average 58% from the measured activation energy of diffusion (as tabulated by Faupel et al., Rev. Mod. Phys., 2003), and too low in all, where our mark was 25%. So these single hops' barriers and rates shouldn't be taken for those of long-range diffusion. Changes between guests in one glass were off by a mean of 0.84 eV, or 95% of their measured size, and 29 of the 45 over 0.3 eV had the right sign. No solution energy was checked. Sites differ, so in nitrides and carbides a case's mean solution energy has a standard error of about 0.24 eV (34% of its typical size), and its mean barrier one of 0.23 eV (18%). In other hosts those are 0.16 eV (26%) and 0.18 eV (16%)."}, {"for": ["amorphous Hf₄₁Si₁₁N₄₈", "amorphous MoN", "amorphous Mo₂C", "amorphous Mo₃₆Si₁₈N₄₆", "amorphous NbN", "amorphous Ru₃₇Ta₃₇N₂₆", "amorphous Ru₄₆W₂₈N₂₆", "amorphous TaB₂", "amorphous TaC", "amorphous TaN", "amorphous Ta₂N", "amorphous Ta₃₆Si₁₄N₅₀", "amorphous Ta₃₉Al₁₄N₄₇", "amorphous Ta₄N", "amorphous Ta₄N₅", "amorphous Ta₄₀W₃₅Si₂₅", "amorphous Ta₅₀C₂₅N₂₅", "amorphous Ta₅₀N₃₂O₁₈", "amorphous Ta₅₀Si₂₀N₃₀", "amorphous Ta₇₅Si₂₅", "amorphous TiB₂", "amorphous TiN", "amorphous TiSi", "amorphous Ti₃₅Al₁₅N₅₀", "amorphous Ti₃₅Si₂₂N₄₃", "amorphous Ti₃₇Al₂₇C₃₆", "amorphous Ti₃₈B₂₅N₃₇", "amorphous Ti₄₂C₁₇N₄₁", "amorphous Ti₄₂Si₈N₅₀", "amorphous Ti₄₇N₃₃O₂₀", "amorphous VN", "amorphous WN", "amorphous WSi₂", "amorphous W₂C", "amorphous W₂N", "amorphous W₃₆Si₁₄N₅₀", "amorphous W₃₉Si₂₃N₃₈", "amorphous W₄N", "amorphous W₅₀Si₂₀N₃₀", "amorphous W₆₄B₂₀N₁₆", "amorphous ZrB₂", "amorphous Zr₄₁Si₁₁N₄₈"], "about": "Plane-wave PAW DFT, on paths that a learned potential proposed, in cells of 100 to 120 atoms that learned potentials quenched. The other methods are single points on them, and PBEsol's and RPBE's are scaled to their own volumes. This missed its check. It rests on three loose measurements of Cu's activation energy, with a mark of 25% on average. The last probably includes the energy of solution, and our mean top over the element is 58% under it. We found no value that we could use for amorphous Ta–N, Ta–Si–N, Ti–Si–N, W–N or a carbide. In 32 scored cases in metallic glasses the same barrier was on average 53% off, and too low in all. So these single hops' barriers and rates shouldn't be taken for those of long-range diffusion. No solution energy was checked. Sites differ, so in nitrides and carbides a case's mean solution energy has a standard error of about 0.24 eV (34% of its typical size), and its mean barrier one of 0.23 eV (18%). In other hosts those are 0.16 eV (26%) and 0.18 eV (16%)."}], "members": [{"member": "amorphous Al₆₀Ti₄₀"}, {"member": "amorphous Co₂₀Fe₆₀B₂₀"}, {"member": "amorphous Co₅₀Ta₅₀"}, {"member": "amorphous Co₅₀Ti₅₀"}, {"member": "amorphous Co₅₀Zr₅₀"}, {"member": "amorphous Co₅₅W₄₅"}, {"member": "amorphous Co₆₉W₁₄P₁₇"}, {"member": "amorphous Cu₅₀Ta₅₀", "note": "In 2 of 6 places it took a host atom's site.", "r²SCAN": -0.13, "PBEsol": -0.13, "RPBE": 0.0}, {"member": "amorphous Cu₅₀Zr₅₀", "note": "In 1 of 6 places it took a host atom's site. Its record has doubts on 1 of 6 places.", "PBEsol": -0.56}, {"member": "amorphous Hf₄₁Si₁₁N₄₈", "PBEsol": 0.67}, {"member": "amorphous Ir₄₅Ta₅₅", "note": "In 2 of 6 places it took a host atom's site.", "PBEsol": -0.35, "RPBE": -0.12}, {"member": "amorphous MoN", "note": "In 1 of 6 places it took a host atom's site.", "PBEsol": 0.22}, {"member": "amorphous Mo₂C", "note": "In 1 of 6 places it took a host atom's site.", "r²SCAN": 1.12, "PBEsol": 0.95, "RPBE": 1.18}, {"member": "amorphous Mo₃₆Si₁₈N₄₆"}, {"member": "amorphous NbN"}, {"member": "amorphous Ni₅₀Ta₅₀", "note": "In 4 of 6 places it took a host atom's site. Its record has doubts on 1 of 6 places.", "r²SCAN": -0.01, "PBEsol": -0.05, "RPBE": 0.11}, {"member": "amorphous Ni₅₀Zr₅₀", "note": "In 3 of 6 places it took a host atom's site.", "PBEsol": -0.7, "RPBE": -0.61}, {"member": "amorphous Ni₅₅W₄₅", "note": "In 5 of 6 places it took a host atom's site. Its record has doubts on 1 of 6 places.", "PBEsol": -0.62, "RPBE": -0.39}, {"member": "amorphous Ni₆₀Nb₄₀", "note": "In 4 of 6 places it took a host atom's site. Its record has doubts on 1 of 6 places.", "PBEsol": -0.26, "RPBE": -0.15}, {"member": "amorphous Ni₈₀P₂₀"}, {"member": "amorphous Pd₈₀Si₂₀", "note": "In 2 of 6 places it took a host atom's site. Its record has doubts on 1 of 6 places.", "r²SCAN": -0.92, "PBEsol": -1.06, "RPBE": -0.91}, {"member": "amorphous Ru₃₇Ta₃₇N₂₆", "note": "In 2 of 6 places it took a host atom's site. Its record has doubts on 4 of 6 places.", "r²SCAN": 0.78, "PBEsol": 0.52, "RPBE": 0.75}, {"member": "amorphous Ru₄₆W₂₈N₂₆", "note": "In 1 of 6 places it took a host atom's site. Its record has doubts on 2 of 6 places.", "r²SCAN": -0.11, "PBEsol": -0.26, "RPBE": 0.13}, {"member": "amorphous Ru₅₀Ti₅₀", "note": "5 of 6 places gave a value. In 2 of 6 places it took a host atom's site.", "r²SCAN": -0.5, "PBEsol": -0.63, "RPBE": -0.43}, {"member": "amorphous Ru₅₀Zr₅₀", "note": "In 1 of 6 places it took a host atom's site.", "r²SCAN": -0.7, "PBEsol": -0.79, "RPBE": -0.61}, {"member": "amorphous Ru₇₀Ta₃₀", "note": "In 3 of 6 places it took a host atom's site. Its record has doubts on 1 of 6 places.", "PBEsol": -0.54, "RPBE": -0.37}, {"member": "amorphous Ru₇₂B₂₈", "note": "In 3 of 6 places it took a host atom's site. Its record has doubts on 1 of 6 places.", "PBEsol": 0.17, "RPBE": 0.2}, {"member": "amorphous Ru₈₀P₂₀", "note": "In 1 of 6 places it took a host atom's site.", "PBEsol": -0.03, "RPBE": 0.14}, {"member": "amorphous TaB₂", "note": "In 4 of 6 places it took a host atom's site. Its record has doubts on 2 of 6 places.", "PBEsol": 1.16, "RPBE": 1.45}, {"member": "amorphous TaC", "note": "In 1 of 6 places it took a host atom's site. Its record has doubts on 4 of 6 places.", "PBEsol": 0.0, "RPBE": 0.54}, {"member": "amorphous TaN", "note": "Its record has doubts on 3 of 6 places.", "RPBE": 1.34}, {"member": "amorphous Ta₂N", "note": "In 1 of 6 places it took a host atom's site. Its record has doubts on 2 of 6 places."}, {"member": "amorphous Ta₃₆Si₁₄N₅₀", "note": "Its record has doubts on 3 of 6 places.", "r²SCAN": 0.93, "PBEsol": 0.53, "RPBE": 1.08}, {"member": "amorphous Ta₃₉Al₁₄N₄₇", "note": "Its record has doubts on 1 of 6 places.", "r²SCAN": 1.78, "RPBE": 1.75}, {"member": "amorphous Ta₄N", "r²SCAN": -0.7, "PBEsol": -0.7}, {"member": "amorphous Ta₄N₅", "note": "Its record has doubts on 2 of 6 places.", "PBEsol": 0.76}, {"member": "amorphous Ta₄₀W₃₅Si₂₅", "note": "In 1 of 6 places it took a host atom's site. Its record has doubts on 3 of 6 places.", "r²SCAN": 0.67, "PBEsol": 0.57, "RPBE": 0.82}, {"member": "amorphous Ta₅₀C₂₅N₂₅", "note": "In 1 of 6 places it took a host atom's site. Its record has doubts on 2 of 6 places.", "PBEsol": 0.48, "RPBE": 0.92}, {"member": "amorphous Ta₅₀N₃₂O₁₈", "note": "In 1 of 6 places it took a host atom's site. Its record has doubts on 2 of 6 places.", "r²SCAN": 0.66, "PBEsol": 0.55, "RPBE": 1.08}, {"member": "amorphous Ta₅₀Si₂₀N₃₀", "note": "In 2 of 6 places it took a host atom's site. Its record has doubts on 1 of 6 places.", "PBEsol": 0.6, "RPBE": 0.8}, {"member": "amorphous Ta₇₅Si₂₅", "note": "In 1 of 6 places it took a host atom's site. Its record has doubts on 1 of 6 places.", "r²SCAN": 0.89, "PBEsol": 0.8, "RPBE": 0.98}, {"member": "amorphous TiB₂"}, {"member": "amorphous TiN", "note": "Its record has doubts on 2 of 4 places.", "RPBE": 1.55}, {"member": "amorphous TiSi", "note": "In 4 of 6 places it took a host atom's site.", "r²SCAN": 0.6, "PBEsol": 0.53, "RPBE": 0.64}, {"member": "amorphous Ti₃₅Al₁₅N₅₀", "r²SCAN": 1.31, "PBEsol": 0.91, "RPBE": 1.41}, {"member": "amorphous Ti₃₅Si₂₂N₄₃"}, {"member": "amorphous Ti₃₇Al₂₇C₃₆", "note": "In 1 of 6 places it took a host atom's site. Its record has doubts on 2 of 6 places.", "r²SCAN": 0.44, "RPBE": 0.53}, {"member": "amorphous Ti₃₈B₂₅N₃₇", "note": "In 1 of 6 places it took a host atom's site. Its record has doubts on 1 of 6 places.", "PBEsol": 0.7, "RPBE": 1.27}, {"member": "amorphous Ti₄₂C₁₇N₄₁", "note": "In 1 of 6 places it took a host atom's site.", "r²SCAN": 0.81, "PBEsol": 0.41}, {"member": "amorphous Ti₄₂Si₈N₅₀", "note": "In 1 of 6 places it took a host atom's site. Its record has doubts on 2 of 6 places.", "r²SCAN": 0.48, "RPBE": 0.63}, {"member": "amorphous Ti₄₇N₃₃O₂₀", "note": "In 1 of 6 places it took a host atom's site. Its record has doubts on 2 of 6 places.", "r²SCAN": 1.47, "PBEsol": 1.2, "RPBE": 1.7}, {"member": "amorphous Ti₆₀Ni₄₀"}, {"member": "amorphous VN"}, {"member": "amorphous WN", "note": "Its record has doubts on 4 of 6 places.", "r²SCAN": 0.69, "PBEsol": 0.47, "RPBE": 0.91}, {"member": "amorphous WSi₂", "note": "In 2 of 6 places it took a host atom's site. Its record has doubts on 1 of 6 places.", "PBEsol": 0.44, "RPBE": 0.58}, {"member": "amorphous W₂C", "note": "In 1 of 6 places it took a host atom's site. Its record has doubts on 3 of 6 places.", "r²SCAN": 1.02, "PBEsol": 0.82, "RPBE": 1.13}, {"member": "amorphous W₂N", "note": "In 1 of 6 places it took a host atom's site. Its record has doubts on 1 of 6 places.", "PBEsol": 0.11, "RPBE": 0.48}, {"member": "amorphous W₃₆Si₁₄N₅₀", "note": "Its record has doubts on 2 of 6 places.", "PBEsol": 0.42, "RPBE": 0.88}, {"member": "amorphous W₃₉Si₂₃N₃₈", "note": "Its record has doubts on 1 of 6 places.", "PBEsol": -0.27, "RPBE": 0.2}, {"member": "amorphous W₄N", "note": "Its record has doubts on 1 of 6 places.", "r²SCAN": 0.75, "PBEsol": 0.55, "RPBE": 0.83}, {"member": "amorphous W₅₀Si₂₀N₃₀", "note": "In 1 of 6 places it took a host atom's site. Its record has doubts on 2 of 6 places.", "PBEsol": 0.41, "RPBE": 0.81}, {"member": "amorphous W₆₄B₂₀N₁₆", "note": "In 1 of 6 places it took a host atom's site. Its record has doubts on 3 of 6 places.", "r²SCAN": 0.57, "PBEsol": 0.38, "RPBE": 0.72}, {"member": "amorphous ZrB₂", "r²SCAN": 0.69, "PBEsol": 0.44}, {"member": "amorphous Zr₄₁Si₁₁N₄₈", "note": "In 3 of 6 places it took a host atom's site. Its record has doubts on 3 of 6 places.", "r²SCAN": 0.63, "PBEsol": 0.42}]}, {"quantity": "the mean barrier of the lowest single hop that was found from where it came to rest, in eV", "methods_and_checks": [{"for": ["amorphous Al₆₀Ti₄₀", "amorphous Co₅₀Ta₅₀", "amorphous Co₅₀Ti₅₀", "amorphous Co₅₀Zr₅₀", "amorphous Co₅₅W₄₅", "amorphous Cu₅₀Ta₅₀", "amorphous Cu₅₀Zr₅₀", "amorphous Ir₄₅Ta₅₅", "amorphous Ni₅₀Ta₅₀", "amorphous Ni₅₀Zr₅₀", "amorphous Ni₅₅W₄₅", "amorphous Ni₆₀Nb₄₀", "amorphous Ru₅₀Ti₅₀", "amorphous Ru₅₀Zr₅₀", "amorphous Ru₇₀Ta₃₀", "amorphous Ti₆₀Ni₄₀"], "about": "Plane-wave PAW DFT, on paths that a learned potential proposed, in cells of 100 to 120 atoms that learned potentials quenched. The other methods are single points on them, and PBEsol's and RPBE's are scaled to their own volumes. This missed its check. In 16 scored cases in glasses of metals alone, the main method's mean barrier was on average 48% from the measured activation energy of diffusion (Hahn et al., 1987; Dörner and Mehrer, 1991; Sharma et al., 1994; Faupel et al., 2003; Rigoni et al., 2024), and too low in all, where our mark was 20%. So these single hops' barriers and rates shouldn't be taken for those of long-range diffusion. Changes between guests in one glass were off by a mean of 0.18 eV, or 65% of their measured size, and 8 of the 8 over 0.3 eV had the right sign. Ag's mean barrier in CuZr was 32% over a doubtful measurement that we had set aside beforehand. No solution energy was checked. Sites differ, so in nitrides and carbides a case's mean solution energy has a standard error of about 0.24 eV (34% of its typical size), and its mean barrier one of 0.23 eV (18%). In other hosts those are 0.16 eV (26%) and 0.18 eV (16%)."}, {"for": ["amorphous Co₂₀Fe₆₀B₂₀", "amorphous Co₆₉W₁₄P₁₇", "amorphous Ni₈₀P₂₀", "amorphous Pd₈₀Si₂₀", "amorphous Ru₇₂B₂₈", "amorphous Ru₈₀P₂₀"], "about": "Plane-wave PAW DFT, on paths that a learned potential proposed, in cells of 100 to 120 atoms that learned potentials quenched. The other methods are single points on them, and PBEsol's and RPBE's are scaled to their own volumes. This missed its check. In 16 scored cases in Pd–Cu–Si and Fe–Ni–B glasses, the main method's mean barrier was on average 58% from the measured activation energy of diffusion (as tabulated by Faupel et al., Rev. Mod. Phys., 2003), and too low in all, where our mark was 25%. So these single hops' barriers and rates shouldn't be taken for those of long-range diffusion. Changes between guests in one glass were off by a mean of 0.84 eV, or 95% of their measured size, and 29 of the 45 over 0.3 eV had the right sign. No solution energy was checked. Sites differ, so in nitrides and carbides a case's mean solution energy has a standard error of about 0.24 eV (34% of its typical size), and its mean barrier one of 0.23 eV (18%). In other hosts those are 0.16 eV (26%) and 0.18 eV (16%)."}, {"for": ["amorphous Hf₄₁Si₁₁N₄₈", "amorphous MoN", "amorphous Mo₂C", "amorphous Mo₃₆Si₁₈N₄₆", "amorphous NbN", "amorphous Ru₃₇Ta₃₇N₂₆", "amorphous Ru₄₆W₂₈N₂₆", "amorphous TaB₂", "amorphous TaC", "amorphous TaN", "amorphous Ta₂N", "amorphous Ta₃₆Si₁₄N₅₀", "amorphous Ta₃₉Al₁₄N₄₇", "amorphous Ta₄N", "amorphous Ta₄N₅", "amorphous Ta₄₀W₃₅Si₂₅", "amorphous Ta₅₀C₂₅N₂₅", "amorphous Ta₅₀N₃₂O₁₈", "amorphous Ta₅₀Si₂₀N₃₀", "amorphous Ta₇₅Si₂₅", "amorphous TiB₂", "amorphous TiN", "amorphous TiSi", "amorphous Ti₃₅Al₁₅N₅₀", "amorphous Ti₃₅Si₂₂N₄₃", "amorphous Ti₃₇Al₂₇C₃₆", "amorphous Ti₃₈B₂₅N₃₇", "amorphous Ti₄₂C₁₇N₄₁", "amorphous Ti₄₂Si₈N₅₀", "amorphous Ti₄₇N₃₃O₂₀", "amorphous VN", "amorphous WN", "amorphous WSi₂", "amorphous W₂C", "amorphous W₂N", "amorphous W₃₆Si₁₄N₅₀", "amorphous W₃₉Si₂₃N₃₈", "amorphous W₄N", "amorphous W₅₀Si₂₀N₃₀", "amorphous W₆₄B₂₀N₁₆", "amorphous ZrB₂", "amorphous Zr₄₁Si₁₁N₄₈"], "about": "Plane-wave PAW DFT, on paths that a learned potential proposed, in cells of 100 to 120 atoms that learned potentials quenched. The other methods are single points on them, and PBEsol's and RPBE's are scaled to their own volumes. This missed its check. It rests on three loose measurements of Cu's activation energy, with a mark of 25% on average. The last probably includes the energy of solution, and our mean top over the element is 58% under it. We found no value that we could use for amorphous Ta–N, Ta–Si–N, Ti–Si–N, W–N or a carbide. In 32 scored cases in metallic glasses the same barrier was on average 53% off, and too low in all. So these single hops' barriers and rates shouldn't be taken for those of long-range diffusion. No solution energy was checked. Sites differ, so in nitrides and carbides a case's mean solution energy has a standard error of about 0.24 eV (34% of its typical size), and its mean barrier one of 0.23 eV (18%). In other hosts those are 0.16 eV (26%) and 0.18 eV (16%)."}], "members": [{"member": "amorphous Al₆₀Ti₄₀"}, {"member": "amorphous Co₂₀Fe₆₀B₂₀"}, {"member": "amorphous Co₅₀Ta₅₀"}, {"member": "amorphous Co₅₀Ti₅₀"}, {"member": "amorphous Co₅₀Zr₅₀"}, {"member": "amorphous Co₅₅W₄₅"}, {"member": "amorphous Co₆₉W₁₄P₁₇"}, {"member": "amorphous Cu₅₀Ta₅₀", "note": "In 2 of 6 places it took a host atom's site.", "PBEsol": 0.87, "RPBE": 0.79}, {"member": "amorphous Cu₅₀Zr₅₀", "note": "In 1 of 6 places it took a host atom's site. Its record has doubts on 1 of 6 places.", "r²SCAN": 0.8, "PBEsol": 0.76}, {"member": "amorphous Hf₄₁Si₁₁N₄₈", "r²SCAN": 1.07, "PBEsol": 1.02, "RPBE": 0.92}, {"member": "amorphous Ir₄₅Ta₅₅", "note": "In 2 of 6 places it took a host atom's site.", "r²SCAN": 1.43, "PBEsol": 1.41, "RPBE": 1.36}, {"member": "amorphous MoN", "note": "In 1 of 6 places it took a host atom's site.", "r²SCAN": 1.47, "PBEsol": 1.41}, {"member": "amorphous Mo₂C", "note": "In 1 of 6 places it took a host atom's site.", "PBEsol": 1.41, "RPBE": 1.38}, {"member": "amorphous Mo₃₆Si₁₈N₄₆"}, {"member": "amorphous NbN", "note": "5 of 6 places gave a value. In 2 of 6 places it took a host atom's site. Its record has doubts on 4 of 6 places.", "r²SCAN": 2.09, "PBEsol": 2.08}, {"member": "amorphous Ni₅₀Ta₅₀", "note": "In 4 of 6 places it took a host atom's site. Its record has doubts on 1 of 6 places.", "r²SCAN": 1.25, "RPBE": 1.07}, {"member": "amorphous Ni₅₀Zr₅₀", "note": "In 3 of 6 places it took a host atom's site.", "RPBE": 0.72}, {"member": "amorphous Ni₅₅W₄₅", "note": "In 5 of 6 places it took a host atom's site. Its record has doubts on 1 of 6 places.", "r²SCAN": 2.08, "PBEsol": 2.1}, {"member": "amorphous Ni₆₀Nb₄₀", "note": "In 4 of 6 places it took a host atom's site. Its record has doubts on 1 of 6 places.", "r²SCAN": 1.31}, {"member": "amorphous Ni₈₀P₂₀"}, {"member": "amorphous Pd₈₀Si₂₀", "note": "In 2 of 6 places it took a host atom's site. Its record has doubts on 1 of 6 places.", "r²SCAN": 0.8, "PBEsol": 0.87, "RPBE": 0.75}, {"member": "amorphous Ru₃₇Ta₃₇N₂₆", "note": "In 2 of 6 places it took a host atom's site. Its record has doubts on 4 of 6 places.", "r²SCAN": 1.33, "RPBE": 1.2}, {"member": "amorphous Ru₄₆W₂₈N₂₆", "note": "In 1 of 6 places it took a host atom's site. Its record has doubts on 2 of 6 places.", "RPBE": 1.14}, {"member": "amorphous Ru₅₀Ti₅₀", "note": "5 of 6 places gave a value. In 2 of 6 places it took a host atom's site.", "r²SCAN": 1.2, "PBEsol": 1.29, "RPBE": 1.12}, {"member": "amorphous Ru₅₀Zr₅₀", "note": "In 1 of 6 places it took a host atom's site.", "r²SCAN": 0.96, "PBEsol": 0.98}, {"member": "amorphous Ru₇₀Ta₃₀", "note": "In 3 of 6 places it took a host atom's site. Its record has doubts on 1 of 6 places.", "r²SCAN": 1.41, "RPBE": 1.33}, {"member": "amorphous Ru₇₂B₂₈", "note": "In 3 of 6 places it took a host atom's site. Its record has doubts on 1 of 6 places.", "r²SCAN": 1.63, "PBEsol": 1.62, "RPBE": 1.53}, {"member": "amorphous Ru₈₀P₂₀", "note": "In 1 of 6 places it took a host atom's site.", "r²SCAN": 0.98, "PBEsol": 1.03}, {"member": "amorphous TaB₂", "note": "In 4 of 6 places it took a host atom's site. Its record has doubts on 2 of 6 places.", "r²SCAN": 2.2, "PBEsol": 2.2, "RPBE": 2.06}, {"member": "amorphous TaC", "note": "In 1 of 6 places it took a host atom's site. Its record has doubts on 4 of 6 places.", "PBEsol": 1.94, "RPBE": 1.77}, {"member": "amorphous TaN", "note": "Its record has doubts on 3 of 6 places.", "r²SCAN": 1.67, "PBEsol": 1.59, "RPBE": 1.47}, {"member": "amorphous Ta₂N", "note": "In 1 of 6 places it took a host atom's site. Its record has doubts on 2 of 6 places.", "r²SCAN": 2.14, "PBEsol": 2.24, "RPBE": 1.96}, {"member": "amorphous Ta₃₆Si₁₄N₅₀", "note": "Its record has doubts on 3 of 6 places.", "PBEsol": 1.31}, {"member": "amorphous Ta₃₉Al₁₄N₄₇", "note": "Its record has doubts on 1 of 6 places.", "PBEsol": 1.13, "RPBE": 1.09}, {"member": "amorphous Ta₄N", "r²SCAN": 2.16, "PBEsol": 2.12, "RPBE": 1.98}, {"member": "amorphous Ta₄N₅", "note": "Its record has doubts on 2 of 6 places.", "PBEsol": 1.23, "RPBE": 1.37}, {"member": "amorphous Ta₄₀W₃₅Si₂₅", "note": "In 1 of 6 places it took a host atom's site. Its record has doubts on 3 of 6 places.", "PBEsol": 1.21, "RPBE": 1.11}, {"member": "amorphous Ta₅₀C₂₅N₂₅", "note": "In 1 of 6 places it took a host atom's site. Its record has doubts on 2 of 6 places.", "r²SCAN": 2.19, "PBEsol": 2.27, "RPBE": 2.01}, {"member": "amorphous Ta₅₀N₃₂O₁₈", "note": "In 1 of 6 places it took a host atom's site. Its record has doubts on 2 of 6 places.", "PBEsol": 1.59, "RPBE": 1.53}, {"member": "amorphous Ta₅₀Si₂₀N₃₀", "note": "In 2 of 6 places it took a host atom's site. Its record has doubts on 1 of 6 places.", "r²SCAN": 1.41, "PBEsol": 1.44, "RPBE": 1.33}, {"member": "amorphous Ta₇₅Si₂₅", "note": "In 1 of 6 places it took a host atom's site. Its record has doubts on 1 of 6 places.", "r²SCAN": 0.8, "PBEsol": 0.76}, {"member": "amorphous TiB₂", "note": "In 3 of 6 places it took a host atom's site. Its record has doubts on 3 of 6 places.", "r²SCAN": 1.55, "PBEsol": 1.65, "RPBE": 1.52}, {"member": "amorphous TiN", "note": "Its record has doubts on 2 of 4 places.", "RPBE": 1.47}, {"member": "amorphous TiSi", "note": "In 4 of 6 places it took a host atom's site.", "r²SCAN": 0.99, "PBEsol": 0.98}, {"member": "amorphous Ti₃₅Al₁₅N₅₀", "r²SCAN": 1.25, "PBEsol": 1.11, "RPBE": 1.12}, {"member": "amorphous Ti₃₅Si₂₂N₄₃"}, {"member": "amorphous Ti₃₇Al₂₇C₃₆", "note": "In 1 of 6 places it took a host atom's site. Its record has doubts on 2 of 6 places.", "r²SCAN": 1.0, "PBEsol": 1.05, "RPBE": 0.89}, {"member": "amorphous Ti₃₈B₂₅N₃₇", "note": "In 1 of 6 places it took a host atom's site. Its record has doubts on 1 of 6 places.", "r²SCAN": 1.09, "PBEsol": 1.14, "RPBE": 1.0}, {"member": "amorphous Ti₄₂C₁₇N₄₁", "note": "In 1 of 6 places it took a host atom's site.", "r²SCAN": 0.73, "PBEsol": 0.64, "RPBE": 0.64}, {"member": "amorphous Ti₄₂Si₈N₅₀", "note": "In 1 of 6 places it took a host atom's site. Its record has doubts on 2 of 6 places.", "r²SCAN": 1.57, "PBEsol": 1.43, "RPBE": 1.45}, {"member": "amorphous Ti₄₇N₃₃O₂₀", "note": "In 1 of 6 places it took a host atom's site. Its record has doubts on 2 of 6 places.", "r²SCAN": 1.0, "PBEsol": 0.99, "RPBE": 0.84}, {"member": "amorphous Ti₆₀Ni₄₀"}, {"member": "amorphous VN"}, {"member": "amorphous WN", "note": "Its record has doubts on 4 of 6 places.", "RPBE": 1.18}, {"member": "amorphous WSi₂", "note": "In 2 of 6 places it took a host atom's site. Its record has doubts on 1 of 6 places.", "r²SCAN": 0.83, "PBEsol": 0.64, "RPBE": 0.65}, {"member": "amorphous W₂C", "note": "In 1 of 6 places it took a host atom's site. Its record has doubts on 3 of 6 places.", "r²SCAN": 2.29, "PBEsol": 2.38, "RPBE": 2.12}, {"member": "amorphous W₂N", "note": "In 1 of 6 places it took a host atom's site. Its record has doubts on 1 of 6 places.", "r²SCAN": 1.11, "PBEsol": 1.05, "RPBE": 0.93}, {"member": "amorphous W₃₆Si₁₄N₅₀", "note": "Its record has doubts on 2 of 6 places.", "r²SCAN": 1.08, "PBEsol": 0.95}, {"member": "amorphous W₃₉Si₂₃N₃₈", "note": "Its record has doubts on 1 of 6 places.", "PBEsol": 1.37, "RPBE": 1.18}, {"member": "amorphous W₄N", "note": "Its record has doubts on 1 of 6 places.", "r²SCAN": 1.43, "PBEsol": 1.4, "RPBE": 1.33}, {"member": "amorphous W₅₀Si₂₀N₃₀", "note": "In 1 of 6 places it took a host atom's site. Its record has doubts on 2 of 6 places.", "PBEsol": 1.78, "RPBE": 1.57}, {"member": "amorphous W₆₄B₂₀N₁₆", "note": "In 1 of 6 places it took a host atom's site. Its record has doubts on 3 of 6 places.", "r²SCAN": 2.44, "PBEsol": 2.56, "RPBE": 2.23}, {"member": "amorphous ZrB₂", "r²SCAN": 1.68, "PBEsol": 1.84, "RPBE": 1.63}, {"member": "amorphous Zr₄₁Si₁₁N₄₈", "note": "In 3 of 6 places it took a host atom's site. Its record has doubts on 3 of 6 places."}]}, {"quantity": "the mean energy at that hop's top, against the guest's element, in eV", "methods_and_checks": [{"for": ["amorphous Al₆₀Ti₄₀", "amorphous Co₅₀Ta₅₀", "amorphous Co₅₀Ti₅₀", "amorphous Co₅₀Zr₅₀", "amorphous Co₅₅W₄₅", "amorphous Cu₅₀Ta₅₀", "amorphous Cu₅₀Zr₅₀", "amorphous Ir₄₅Ta₅₅", "amorphous Ni₅₀Ta₅₀", "amorphous Ni₅₀Zr₅₀", "amorphous Ni₅₅W₄₅", "amorphous Ni₆₀Nb₄₀", "amorphous Ru₅₀Ti₅₀", "amorphous Ru₅₀Zr₅₀", "amorphous Ru₇₀Ta₃₀", "amorphous Ti₆₀Ni₄₀"], "about": "Plane-wave PAW DFT, on paths that a learned potential proposed, in cells of 100 to 120 atoms that learned potentials quenched. The other methods are single points on them, and PBEsol's and RPBE's are scaled to their own volumes. This missed its check. In 16 scored cases in glasses of metals alone, the main method's mean barrier was on average 48% from the measured activation energy of diffusion (Hahn et al., 1987; Dörner and Mehrer, 1991; Sharma et al., 1994; Faupel et al., 2003; Rigoni et al., 2024), and too low in all, where our mark was 20%. So these single hops' barriers and rates shouldn't be taken for those of long-range diffusion. Changes between guests in one glass were off by a mean of 0.18 eV, or 65% of their measured size, and 8 of the 8 over 0.3 eV had the right sign. Ag's mean barrier in CuZr was 32% over a doubtful measurement that we had set aside beforehand. No solution energy was checked. Sites differ, so in nitrides and carbides a case's mean solution energy has a standard error of about 0.24 eV (34% of its typical size), and its mean barrier one of 0.23 eV (18%). In other hosts those are 0.16 eV (26%) and 0.18 eV (16%)."}, {"for": ["amorphous Co₂₀Fe₆₀B₂₀", "amorphous Co₆₉W₁₄P₁₇", "amorphous Ni₈₀P₂₀", "amorphous Pd₈₀Si₂₀", "amorphous Ru₇₂B₂₈", "amorphous Ru₈₀P₂₀"], "about": "Plane-wave PAW DFT, on paths that a learned potential proposed, in cells of 100 to 120 atoms that learned potentials quenched. The other methods are single points on them, and PBEsol's and RPBE's are scaled to their own volumes. This missed its check. In 16 scored cases in Pd–Cu–Si and Fe–Ni–B glasses, the main method's mean barrier was on average 58% from the measured activation energy of diffusion (as tabulated by Faupel et al., Rev. Mod. Phys., 2003), and too low in all, where our mark was 25%. So these single hops' barriers and rates shouldn't be taken for those of long-range diffusion. Changes between guests in one glass were off by a mean of 0.84 eV, or 95% of their measured size, and 29 of the 45 over 0.3 eV had the right sign. No solution energy was checked. Sites differ, so in nitrides and carbides a case's mean solution energy has a standard error of about 0.24 eV (34% of its typical size), and its mean barrier one of 0.23 eV (18%). In other hosts those are 0.16 eV (26%) and 0.18 eV (16%)."}, {"for": ["amorphous Hf₄₁Si₁₁N₄₈", "amorphous MoN", "amorphous Mo₂C", "amorphous Mo₃₆Si₁₈N₄₆", "amorphous NbN", "amorphous Ru₃₇Ta₃₇N₂₆", "amorphous Ru₄₆W₂₈N₂₆", "amorphous TaB₂", "amorphous TaC", "amorphous TaN", "amorphous Ta₂N", "amorphous Ta₃₆Si₁₄N₅₀", "amorphous Ta₃₉Al₁₄N₄₇", "amorphous Ta₄N", "amorphous Ta₄N₅", "amorphous Ta₄₀W₃₅Si₂₅", "amorphous Ta₅₀C₂₅N₂₅", "amorphous Ta₅₀N₃₂O₁₈", "amorphous Ta₅₀Si₂₀N₃₀", "amorphous Ta₇₅Si₂₅", "amorphous TiB₂", "amorphous TiN", "amorphous TiSi", "amorphous Ti₃₅Al₁₅N₅₀", "amorphous Ti₃₅Si₂₂N₄₃", "amorphous Ti₃₇Al₂₇C₃₆", "amorphous Ti₃₈B₂₅N₃₇", "amorphous Ti₄₂C₁₇N₄₁", "amorphous Ti₄₂Si₈N₅₀", "amorphous Ti₄₇N₃₃O₂₀", "amorphous VN", "amorphous WN", "amorphous WSi₂", "amorphous W₂C", "amorphous W₂N", "amorphous W₃₆Si₁₄N₅₀", "amorphous W₃₉Si₂₃N₃₈", "amorphous W₄N", "amorphous W₅₀Si₂₀N₃₀", "amorphous W₆₄B₂₀N₁₆", "amorphous ZrB₂", "amorphous Zr₄₁Si₁₁N₄₈"], "about": "Plane-wave PAW DFT, on paths that a learned potential proposed, in cells of 100 to 120 atoms that learned potentials quenched. The other methods are single points on them, and PBEsol's and RPBE's are scaled to their own volumes. This missed its check. It rests on three loose measurements of Cu's activation energy, with a mark of 25% on average. The last probably includes the energy of solution, and our mean top over the element is 58% under it. We found no value that we could use for amorphous Ta–N, Ta–Si–N, Ti–Si–N, W–N or a carbide. In 32 scored cases in metallic glasses the same barrier was on average 53% off, and too low in all. So these single hops' barriers and rates shouldn't be taken for those of long-range diffusion. No solution energy was checked. Sites differ, so in nitrides and carbides a case's mean solution energy has a standard error of about 0.24 eV (34% of its typical size), and its mean barrier one of 0.23 eV (18%). In other hosts those are 0.16 eV (26%) and 0.18 eV (16%)."}]}]}